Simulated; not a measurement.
{"formula": "ScAuSn", "space_group": "F-43m", "property": "point defect", "of": {"defect": "Au on Sc's site"}, "method": {"name": "DD-RSH-CAM supercell at one k-point, with the atoms held where r²SCAN left them after a search in PBEsol, and corrected for its size", "program": "VASP 6.6.1, with our DFT code for the band gap and the permittivities, our DFT code for the step to the valence-band top, and pydefect 0.10.1 for the correction", "known_error": "This sort of defect wasn't checked systematically, but donors' levels deeper than 0.1 eV were 0.4 eV from measured ones on average, and anion vacancies' 0.2 eV. Any check of this hybrid's levels against measurement, here or in the notes, used r²SCAN's step from the supercell's highest filled level to the valence-band top. None was repeated with the hybrid's own step, which is used here. That step is calculated in our DFT code, and is taken to be the same in VASP."}, "notes": ["Where Au has a partly filled d or f shell, its levels are less sure, since its structures and spins come from semilocal functionals, and a hybrid too can misplace such a shell.", "Each charge's spin was chosen at a k-point that splits degenerate levels, and in PBEsol unless another came close there, so a higher one may be the true one. Only the nearest neighbours are listed, so longer bonds may be left out.", "The remaining notes are on the crystal's structure and ground state.", "In an intermetallic compound, boride, carbide or silicide of a transition metal, the gap in r²SCAN can be too wide as well as too narrow.", "With spin–orbit coupling a gap in r²SCAN is usually too narrow, so it needn't be nearer the real one than the gap without."], "values": {"host_band_gap_eV": 0.12, "stable_charges": [0, -1, -2], "transition_levels": [{"charges": "0/-1", "above_valence_band_eV": 0.03, "below_conduction_band_eV": 0.09, "kind": "shallow acceptor"}, {"charges": "-1/-2", "above_valence_band_eV": 0.11, "below_conduction_band_eV": 0.01, "kind": "shallow acceptor"}]}, "structure": {"cell": {"a": 6.464}, "sites": [["Sc", "4a", 0, 0, 0], ["Au", "4c", 0.25, 0.25, 0.25], ["Sn", "4b", 0.5, 0.5, 0.5]], "relaxed_in": "r²SCAN", "starting_structure": "a measured one from the Crystallography Open Database"}, "ground_state": {"method": "r²SCAN", "program": "our DFT code", "energy_above_hull_meV_per_atom": 0, "magnetic_order": "none"}, "notes_on_the_results": {"notes": ["Charges from +2 to −4 were calculated, in a supercell of 48 atoms whose images lie 11.2 Å apart. There, at one mean-value k-point, away from Γ, VASP relaxed 26 defect structures with PBEsol, and then, with r²SCAN, the best at each charge that the defect held. A relaxation stops, often at its first step in the second functional, once it is predicted to gain under 4 meV more in the first or 8 meV in the second, and that gain is counted. One that runs out of steps may have up to 50 meV left. The size correction (after Kumagai and Oba) uses a static permittivity of 19.9.", "VASP then ran DD-RSH-CAM on four of the defect's structures and on the perfect cell, with the atoms held. Those are the states that were stable in r²SCAN or might become so, with any other spin that lay lowest in PBEsol but that neither of the two could hold, and the hybrid hasn't tested any other charge. The valence-band top is the perfect cell's highest level, moved by DD-RSH-CAM's own step from its k-point to the true top, and the gap of 0.1 eV is DD-RSH-CAM's by our DFT code. These values leave out spin–orbit coupling, which narrows the ground state's gap by 0.14 eV. The step from the perfect cell's highest filled level to the valence-band top is 0.41 eV, by two DD-RSH-CAM runs in our DFT code on r²SCAN's structures: the perfect supercell at its one k-point, and the crystal's own cell on a k-mesh. Having only one k-point shifts that level, usually downwards through the exact exchange, and counting the step from it cancels that error. DD-RSH-CAM's share of exact exchange falls from 100% at short range to 6% at long range, which is the inverse of the crystal's electronic permittivity, and is half way between at 0.4 Å. Where a band edge is made of d levels whose shell isn't full, DD-RSH-CAM's gap can be far too wide: by 1 to 3 eV in the monoxides from MnO to NiO (Liu et al., 2020, J. Phys.: Condens. Matter 32, 015502). In our tests it is 0.7 eV too wide in TiO₂, whose shell is empty, and in LiCoO₂, whose cobalt has no moment, it is 6.5 eV where HSE06 gives 4.2.", "As the Fermi level rises through the gap, the defect's charge goes from 0 to −1, then −2. (0/−1) is shallow: no deeper state of its hole was found, and a hydrogen-like model with a calculated band mass of 0.82 free-electron masses binds it by roughly 0.028 eV. (−1/−2) is shallow: no deeper state of its hole was found, and a hydrogen-like model with a calculated band mass of 0.82 free-electron masses binds it by roughly 0.11 eV. No positive state was found to be stable in the gap (though the crossing (+1/−2) lies only 0.08 eV inside the valence band).", "Counting from the valence-band top, the study from r²SCAN's energies, in HSE06's gap of 0.3 eV, has (0/−1) shallow, about 0.028 eV from the valence-band top by a hydrogen-like model; (−1/−2) shallow, about 0.11 eV from the valence-band top by a hydrogen-like model.", "At a charge of −2, it has 3 Sn at 2.74 Å and 3 Au at 2.83 Å, where Sc had 4 Au at 2.80 Å and 6 Sn at 3.23 Å (of which 1 Au is now 4.47 Å away and 3 Sn are now 4.28 Å away), and lies 1.6 Å off the site.", "A shallow level's depth isn't the hybrid's own, since the model takes its mass and permittivity from the study in r²SCAN. The level (0/−1) lies so near the conduction-band bottom that the charge −1 may not be stable. The level (−1/−2) lies so near the conduction-band bottom that the charge −2 may not be stable."]}, "run_times": {"this_property": ["Our DFT code, r²SCAN DFPT permittivity and Born charges with their ground state (3 atoms, 7×7×7 k-mesh, further k-points of its own for the field's response): 13 s on 4 vCPUs (AMD EPYC).", "Our DFT code, RPA@r²SCAN dielectric matrix at one q-point with its ground state (3 atoms, 2×2×2 k-mesh, 606 empty bands, 150 eV screening cutoff): 5 s on 4 vCPUs (AMD EPYC).", "Our DFT code, DD-RSH-CAM single point (3 atoms, 6×6×6 k-mesh): 14 s on 16 vCPUs (AMD EPYC).", "Our DFT code, DD-RSH-CAM's screened stand-in single point with band energies (3 atoms, 6×6×6 k-mesh, bands at 1 k-point): 19 s on 16 vCPUs (AMD EPYC).", "Our DFT code, r²SCAN single point (3 atoms, 5×5×5 k-mesh): 7 s on 4 vCPUs (AMD EPYC).", "Our DFT code, HSE06 single point with band energies (3 atoms, 6×6×6 k-mesh, bands at 1 k-point): 11 s on 16 vCPUs (AMD EPYC).", "Our DFT code, r²SCAN single point with band energies (3 atoms, 7×7×7 k-mesh, bands at 4 k-points): 8 s on 4 vCPUs (AMD EPYC).", "Our DFT code, r²SCAN DFPT Γ-point phonons, permittivity and Born charges with their ground state (3 atoms, 7×7×7 k-mesh, further k-points of its own for the field's response): 19 s on 4 vCPUs (AMD EPYC).", "pydefect, finite-size charge corrections, 30 runs: 2 to 3 s each on 4 vCPUs (AMD EPYC), summing to 70 s.", "Our DFT code, DD-RSH-CAM single point of the perfect supercell for the step to the valence-band top (48 atoms, 1 k-point): 18 s on 16 vCPUs (Intel Xeon).", "Our DFT code, DD-RSH-CAM single point with band edges for the step to the valence-band top (3 atoms, 392 k-points): 12 s on 16 vCPUs (Intel Xeon).", "Its runs, timed or not, include those on the perfect crystal, and the semilocal search for the defect's structures."]}}